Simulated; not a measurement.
{"formula": "Mg2AgGa3", "space_group": "Pmm2", "property": "electric field gradients and quadrupole couplings", "method": {"name": "r²SCAN", "program": "dft", "known_error": "In our tests on 74 crystals, 83 quadrupole couplings of various elements lay typically 10% from the measured ones, and within 25% four times in five, though small ones can be far off."}, "notes": ["The gradients are for atoms at rest. Vzz is the tensor's principal value of largest size. A coupling is the size of eQVzz/h, for the isotope's tabulated quadrupole moment Q (Stone, IAEA, INDC(NDS)-0833, 2021). A site's number counts its element's sites in the structure's order."], "caution": "Some of these results are doubtful; see the notes after them.", "values": {"sites": {"Mg1": {"Vzz_1e21_V_per_m2": 0.47, "asymmetry": 0.51, "isotope": "25Mg", "quadrupole_coupling_size_MHz": 2.28, "highest_NQR_line_MHz": 0.652}, "Mg2": {"Vzz_1e21_V_per_m2": -0.15, "asymmetry": 0.12, "isotope": "25Mg", "quadrupole_coupling_size_MHz": 0.714, "highest_NQR_line_MHz": 0.213}, "Ag": {"Vzz_1e21_V_per_m2": 7.56, "asymmetry": 0.11}, "Ga1": {"Vzz_1e21_V_per_m2": 7.27, "asymmetry": 0.56, "Vzz_axis": "along a", "isotope": "69Ga", "quadrupole_coupling_size_MHz": 30.1, "highest_NQR_line_MHz": 15.8}, "Ga2": {"Vzz_1e21_V_per_m2": 7.83, "asymmetry": 0.05, "Vzz_axis": "along a", "isotope": "69Ga", "quadrupole_coupling_size_MHz": 32.4, "highest_NQR_line_MHz": 16.2}, "Ga3": {"Vzz_1e21_V_per_m2": 6.7, "asymmetry": 0.41, "Vzz_axis": "along a", "isotope": "69Ga", "quadrupole_coupling_size_MHz": 27.7, "highest_NQR_line_MHz": 14.2}}}, "structure": {"cell": {"a": 3.136, "b": 4.56, "c": 7.588}, "sites": [["Mg", "1a", 0, 0, 0], ["Mg", "1b", 0, 0.5, 0.485], ["Ag", "1c", 0.5, 0, 0.3257], ["Ga", "1c", 0.5, 0, 0.6658], ["Ga", "1d", 0.5, 0.5, 0.1554], ["Ga", "1d", 0.5, 0.5, 0.8211]], "relaxed_in": "r²SCAN", "starting_structure": "a calculated one from the Alexandria database"}, "ground_state": {"method": "r²SCAN", "program": "dft", "energy_above_hull_meV_per_atom": 37, "magnetic_order": "none"}, "notes_on_the_results": {"notes": ["By Löwdin's projections, Ga1's p orbital along the axis of Vzz holds 0.74 electrons, and the two across it 0.97 each on average; Ga2's p orbital along the axis of Vzz holds 0.78 electrons, and the two across it 1.07 each on average; Ga3's p orbital along the axis of Vzz holds 0.72 electrons, and the two across it 0.87 each on average. These counts move charge from anions to cations, so they compare only between sites with like neighbours, and to about 0.03 electron. In our tests such counts followed large changes of a gradient, but not always those of about 10%.", "At Mg1, Mg2 and Ag, a coarser mesh of k-points may change the gradient by up to a quarter, or by 0.04 × 10²¹ V/m² where it is small."]}, "run_times": {"this_property": ["r²SCAN single point with electric field gradients (6 atoms, 3,648 k-points): 29 s on 16 vCPUs (AMD EPYC).", "r²SCAN single point with electric field gradients (6 atoms, 1,680 k-points): 35 s on 4 vCPUs (AMD EPYC).", "r²SCAN single point (6 atoms, 800 k-points): 35 s on 4 vCPUs (AMD EPYC).", "Together these used 12 vCPU-minutes."]}}